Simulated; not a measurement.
{"formula": "LaNiRhSb2", "space_group": "P4/nmm", "property": "relaxed structure and formation energy", "method": {"name": "r²SCAN", "program": "dft", "known_error": "On compounds other than oxides and halides in our tests, it missed measured formation enthalpies by 0.06 eV per atom and volumes by 1.6% on average. Its competing phases and elements may have used any of our builds. Put on one zero, their energies agreed within 0.13 meV per atom in nine of ten, but about one magnetic run in fifty ended in another state."}, "notes": ["A learned potential took the relaxation's first steps, and DFT finished it. No distortion of lower symmetry was looked for, except any that an order of spins or orbitals brings, so the crystal may be unstable against one.", "The values with spin–orbit coupling rest on a further run, with no atom moved and the spins started along c. All the others leave it out.", "The hull is built from a list of measured and predicted phases of these elements, in the same method. Most of those were relaxed by a learned potential and then loosely by DFT, which in a few left the potential's cell as it was.", "In our tests the cohesive energies of 22 transition metals missed by 0.4 eV per atom on average, and a compound carries its elements' errors in proportion.", "The states at the Fermi level are averaged over about 0.1 eV.", "A label such as Sb1 counts that element's sites, in the structure's order.", "The formation energy is relative to double hcp La, ferromagnetic fcc Ni, fcc Rh and rhombohedral Sb.", "Our list of phases has no other structure of this formula, so none was compared.", "The magnetic orders were compared without spin–orbit coupling, which is strong on Rh, and can change which is lowest."], "caution": "Some of these results are doubtful; see the notes after them.", "values": {"formation_energy_eV_per_atom": -0.843, "energy_above_hull_meV_per_atom": 0, "cohesive_energy_eV_per_atom": 4.67, "band_gap_eV": 0.0, "states_at_fermi_level_per_eV_per_atom": 0.38, "unenhanced_sommerfeld_coefficient_mJ_per_K2_per_mol_of_atoms": 0.9, "density_g_per_cm3": 8.65, "volume_Å3_per_atom": 20.9, "magnetic_order": "antiferromagnetic", "kind_of_order_is_decided_in_this_method": false, "net_moment_μB_per_formula_unit": 0.0, "formation_energy_with_spin_orbit_eV_per_atom": -0.839, "band_gap_with_spin_orbit_eV": 0.0, "states_at_fermi_level_with_spin_orbit_per_eV_per_atom": 0.39, "dimensions_of_bonding": 3, "is_polar": false, "nearest_neighbours_Å": {"Ni–Sb": 2.51, "Rh–Sb": 2.66, "La–Rh": 3.38}, "neighbours": {"La": "4 Rh at 3.38 Å, 8 Sb (4 at 3.39 and 4 at 3.44 Å) and 4 Ni at 3.49 Å [1 more Sb at 3.92 Å]", "Ni": "5 Sb (1 at 2.51 and 4 at 2.55 Å) and 4 La at 3.49 Å", "Rh": "4 Sb at 2.66 Å, 4 Rh at 3.20 Å and 4 La at 3.38 Å", "Sb1": "4 Ni at 2.55 Å, 4 Sb at 3.20 Å and 4 La at 3.44 Å", "Sb2": "1 Ni at 2.51 Å, 4 Rh at 2.66 Å and 4 La at 3.39 Å [1 more La at 3.92 Å]"}, "shortest_distances_of_other_pairs_Å": {"Ni–Ni": 3.98}, "lowest_mixture_of_other_formulas": [{"formula": "LaNi2Sb2", "space_group": "P4/nmm", "share_of_atoms": 0.5, "formation_energy_eV_per_atom": -0.742, "structure_is_by_analogy": true}, {"formula": "LaRh2Sb2", "space_group": "P4/nmm", "share_of_atoms": 0.5, "formation_energy_eV_per_atom": -0.944, "structure_is_by_analogy": true}], "energy_above_that_mixture_meV_per_atom": 0}, "structure": {"origin_choice": 2, "cell": {"a": 4.524, "c": 10.209}, "sites": [["La", "2c", 0.25, 0.25, 0.2466], ["Ni", "2c", 0.25, 0.25, 0.6162], ["Rh", "2a", 0.75, 0.25, 0], ["Sb", "2b", 0.75, 0.25, 0.5], ["Sb", "2c", 0.25, 0.25, 0.8622]], "relaxed_in": "r²SCAN", "before_relaxation": {"source": "a calculated one from the Open Quantum Materials Database", "space_group": "P4/nmm", "origin_choice": 2, "cell": {"a": 4.529, "c": 10.298}, "sites": [["La", "2c", 0.25, 0.25, 0.2465], ["Ni", "2c", 0.25, 0.25, 0.6182], ["Rh", "2a", 0.75, 0.25, 0], ["Sb", "2b", 0.75, 0.25, 0.5], ["Sb", "2c", 0.25, 0.25, 0.8617]]}}, "notes_on_the_results": {"notes": ["The relaxed crystal is itself among the listed phases, one from OQMD.", "The magnetic order is undecided, since the lowest states are too close to rank with confidence. DFT often gives a metal weak moments that the real one lacks, so this one's may not be real."]}, "run_times": {"relaxation_and_ground_state": ["The learned potential PET-OMat, first guess at the structure, which DFT may not use (10 atoms): 10 s on 4 vCPUs (AMD EPYC).", "r²SCAN single point, 6 runs (10 atoms): from 13 s (75 k-points, spin-polarised) to 23 s (256 k-points, spin-polarised, light settings) on 4 vCPUs (AMD EPYC), summing to 1.9 min.", "r²SCAN single point, 7 runs (spin-polarised): from 15 s (20 atoms, 100 k-points, light settings) to 47 s (20 atoms, 256 k-points) on 16 vCPUs (AMD EPYC), summing to 2.8 min.", "r²SCAN relaxation (10 atoms, 196 k-points, spin-polarised, 5 steps): 19 s on 16 vCPUs (AMD EPYC).", "r²SCAN single point (10 atoms, 192 k-points, spin-polarised, light settings): 2.1 min on 4 vCPUs (AMD EPYC).", "r²SCAN single point, 3 runs (20 atoms, spin-polarised, light settings): from 31 s (98 k-points) to 73 s (128 k-points) on 16 vCPUs (AMD EPYC), summing to 2.5 min.", "r²SCAN single point with band energies (20 atoms, 256 k-points, bands at 75 k-points, spin-polarised): 76 s on 16 vCPUs (AMD EPYC).", "r²SCAN single point with density of states (20 atoms, 50 k-points, 400-point k-mesh for the density of states, spin-polarised): 26 s on 16 vCPUs (AMD EPYC).", "r²SCAN+SOC single point with density of states (20 atoms, 50 k-points, 400-point k-mesh for the density of states): 92 s on 16 vCPUs (AMD EPYC).", "Together these used 2.6 vCPU-hours."]}}